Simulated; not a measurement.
{"property": "capture of carriers at a defect's level", "host": "α-Al₂O₃", "formula": "Al2O3", "space_group": "R-3c", "defect": "Tc on a site of Al", "symbol": "Tc_Al", "level": "(0/-1)", "series": ["Capture at the levels of Tc_Al in α-Al₂O₃", "Capture at the (0/-1) level of Tc_Al in α-Al₂O₃, alone and with a neighbouring defect", "Capture at the (0/-1) level of defects on a site of Al in α-Al₂O₃", "Capture at the (0/-1) level of Tc on a cation's site, in several hosts"], "method": "Every value is calculated by DFT, and not measured, in our plane-wave PAW DFT code. Each is under its method's name: the screened hybrid HSE06; DD-r²SCAN, which is r²SCAN with a share of 1/ε∞ = 0.322 of unscreened exact exchange; the middle-range hybrid HISS; or plain r²SCAN, whose gap is too narrow. The cell has 190 sites, on r²SCAN's lattice, with one mean-value k-point and smooth cutoffs centred on 510 eV (HSE06 and HISS) and 540 eV (DD-r²SCAN and r²SCAN). Each charge's start came from a search of many sites, shapes and spins in r²SCAN and HSE06. HSE06 relaxed those starts. To find two states that a downhill path joins, one charge's structure is then given the other charge and relaxed. Each method relaxed both states at those spins, and followed each along the line through the minima, with closed shells kept unpolarised. Lower electronic states were searched for at both minima's structures, and not at the other points. The points take a looser SCF tolerance than the default, which moved a test's energy by under 0.2 meV. Where the carrier leaves its orbital on the defect, the difference of the two curves is extended as a straight line. Levels have Kumagai and Oba's correction (Phys. Rev. B 89, 195205), and count from that method's own band edges. The ions beyond the cell are added, as a second vibration that a point charge displaces, to the relaxation energies, Huang–Rhys factors, light, barriers and cross-sections. Cross-sections follow Alkauskas, Yan and Van de Walle (Phys. Rev. B 90, 075202), on each method's anharmonic curves. All take HSE06's electron–phonon coupling with the bands within 26 meV of the edge, uncorrected for the cell's charge, and a point charge's Sommerfeld factor at HSE06's harmonic mean mass. That analysis is by our own code. There is no spin–orbit coupling, dispersion term, vibrational entropy or narrowing of the gap by vibrations.", "lab_check": {"result": "This kind missed most of the marks that were set before it was compared with measurements. Only its levels passed. The figures are HSE06's, mostly for Si, Ge and GaN, and no gate oxide or silicon nitride was checked.", "levels": "Passed in HSE06 and DD-r²SCAN, and missed in the other two. 55 of 57 were found, and missed by 0.13 eV on average (10% of the gap), and by up to 0.67. DD-r²SCAN's missed by 0.13, HISS's by 0.18 and r²SCAN's by 0.28. Differences within a host missed by 0.14 eV, which is 90% of their mean size, though those over 0.2 eV had the right sign in 93% of pairs. The only three in oxides (Ga₂O₃ and ZnO) were all about 0.4 eV too shallow (34 to 71% of their depth). HSE06's gaps of GaN and AlN are 8% too narrow, and the other hybrids' 5 to 16% too wide. Oxides' gaps may be further off.", "relaxation_energies": "Missed. 20 were too large by 0.17 eV on average (53% of the measured mean), as an offset and not a factor, and the other hybrids' were larger still. In GaN about 0.07 eV of that comes from how the measured ones are defined. Changes within a host were good to 28%, and those over 0.1 eV had the right sign in 96% of pairs. Ten phonon energies were 37% too low, largely as they leave out the ions beyond the cell.", "light": "Missed. All 16 energies were too low, by 0.45 eV on average (17%; DD-r²SCAN's missed by 12% and HISS's by 11%) and by up to 1.3 in ZnO, though changes over 0.2 eV within a host all had the right sign. Ten widths in GaN were within 11% on average, but their order was unreliable.", "cross_sections": "Missed badly. 30 of 44 got a value. The 16 that release under three times their relaxation energy were off by a median factor of 10, and by up to 10⁵. The other 14 were off by a median factor of about 6,000, and by up to 10¹⁰ or more, nearly all too low, as were all 7 at attractive centres.", "barriers": "Missed. The cross-sections' own had a value for only 11, which missed by 0.02 eV on average, or as much as their size. Of the 16 classical barriers on the curves, 8 were under 0.1 eV, and the rest were 0.12 to 2.3 eV. So a high barrier or a small cross-section here doesn't show that the real capture is slow."}, "known_error": "A random sample, of 69 levels of 25 defects, was repeated in HSE06 in a cell about twice as large, at one k-point. In gaps over 2 eV the levels moved by 0.3% of the gap on average, the relaxation energies by 1.5% of their mean and the barriers by 5% of theirs. In narrower gaps those were 1.3%, 7% and 27%, the last mostly in a few cases. Cross-sections typically moved under twofold, but at worst by over 10⁵ (in Ge). By the later, fuller set of those repeats, about one in nine distances between the minima, and one in seven Huang–Rhys factors, moved by 10% or more. Searching 26 crossings in all coordinates changed their barriers by about 20% of their mean, and lowered 5 by over 0.1 eV. In a small cell, VASP's HSE06 repeated 172 sums of the two relaxation energies to 0.3% of their mean in the wider gaps, and to 0.5% in the narrower. In one more it ended in another electronic state, and was 55% higher. A barrier that rests on an extended curve is rough. Searching 47 defects again, with three times the random moves, found a state that was over 0.1 eV lower at 5 of their 154 stable charges (3%), all in oxides.", "definitions": "Q is the mass-weighted distance along the straight line from the higher charge's minimum (x = 0) to the lower's (x = 1). A charge's relaxation energy is its energy at the other's structure above its own minimum. Its phonon energy is from the cell's curvature along Q about that minimum, and its Huang–Rhys factor counts the phonons in its relaxation. A barrier on the curves is the least classical energy at which the two states meet, with the carrier at its band's edge. Tunnelling or a crossing off the line can make a real activation energy far lower, and a repulsive centre's field adds to it. Marcus's is (released − λ)²/4λ, for the mean relaxation energy λ, where the two are within twofold. A capture is inverted if it releases more than the final charge's relaxation energy. Light's energies are vertical ones, between the level and that band's edge. They're given where they lie in the gap and both charges keep the carrier on the defect, and don't show that it glows. A width is at half height, for a Gaussian. It takes one vibration along the line for all those in the cell, and so is narrower than they would give wherever soft and stiff ones both take part. A cross-section is for direct capture by many phonons alone, into one final structure, and is the coefficient over √(3kT/m), with the density-of-states mass. It leaves out capture through excited or hydrogen-like states, other vibrations, Auger capture and light, so a real one can be far larger. The carrier is taken to be in its band, though many oxides trap holes by themselves. A host's atom between the sites, with an empty site beside it, has sometimes just swung aside by about 1 Å, with its bonds whole. A small v is a vacancy.", "band_gap_eV": {"HSE06": 8.11, "DD-r²SCAN": 10.15, "HISS": 9.45, "r²SCAN": 7.15}, "level_above_valence_band_eV": {"HSE06": 5.46, "DD-r²SCAN": 6.55, "HISS": 6.08, "r²SCAN": 4.78}, "distance_between_the_minima_u½Å": {"HSE06": 1.0, "DD-r²SCAN": 1.03, "HISS": 1.02, "r²SCAN": 0.99}, "longest_move_of_an_atom_Å": {"HSE06": 0.08, "DD-r²SCAN": 0.09, "HISS": 0.09, "r²SCAN": 0.08}, "part_of_each_relaxation_energy_from_ions_beyond_the_cell_eV": 0.39, "states": [{"charge": 0, "net_spin_μB": 2, "structure_in_HSE06": "One Tc lies on a 6-fold site of Al, with 6 O at 1.99 to 2.06 Å.", "relaxation_energy_eV": {"HSE06": 1.08, "DD-r²SCAN": 1.14, "HISS": 1.14, "r²SCAN": 1.05}, "phonon_energy_meV": {"HSE06": 77, "DD-r²SCAN": 78, "HISS": 79, "r²SCAN": 76}, "Huang_Rhys_factor": {"HSE06": 13.0, "DD-r²SCAN": 13.0, "HISS": 13.0, "r²SCAN": 12.0}}, {"charge": -1, "net_spin_μB": 1, "structure_in_HSE06": "One Tc lies on a 6-fold site of Al, with 6 O at 2.07 to 2.10 Å and 1 Al at 2.65 Å.", "relaxation_energy_eV": {"HSE06": 1.07, "DD-r²SCAN": 1.14, "HISS": 1.13, "r²SCAN": 1.04}, "phonon_energy_meV": {"HSE06": 75, "DD-r²SCAN": 76, "HISS": 77, "r²SCAN": 74}, "Huang_Rhys_factor": {"HSE06": 13.0, "DD-r²SCAN": 13.0, "HISS": 13.0, "r²SCAN": 12.0}}], "electron_capture": {"reaction": "Tc_Al(0) + e⁻ → Tc_Al(-1)", "centre": "neutral", "energy_released_eV": {"HSE06": 2.65, "DD-r²SCAN": 3.6, "HISS": 3.37, "r²SCAN": 2.37}, "Marcus's_barrier_eV": {"HSE06": 0.58, "DD-r²SCAN": 1.33, "HISS": 1.1, "r²SCAN": 0.42}, "emitted_light_eV": {"HSE06": 1.58, "DD-r²SCAN": 2.46, "HISS": 2.23, "r²SCAN": 1.32}, "its_width_at_0_K_eV": {"HSE06": 0.72, "DD-r²SCAN": 0.74, "HISS": 0.74, "r²SCAN": 0.71}, "absorbed_light_that_frees_the_carrier_eV": {"HSE06": 3.73, "DD-r²SCAN": 4.73, "HISS": 4.51, "r²SCAN": 3.41}, "doubts_on_the_cross_section": "The coupling is that of one of several orbitals of nearly the same energy, so the carrier's own may differ.", "direct_multiphonon_cross_section_at_300_K_cm²": {"HSE06": 4.2e-21, "DD-r²SCAN": "under 1e-24", "HISS": 7e-24, "r²SCAN": 3.8e-20}, "in_HSE06": {"coupling_eV_per_u½Å": 0.0043, "coupling_taken_at": "Tc_Al(-1)", "Sommerfeld_factor_at_300_K": 1.0, "coefficient_at_300_K_cm³_per_s": 7.9e-14, "cross_section_cm²": {"150 K": 4.2e-21, "450 K": 7.1e-21}, "its_activation_energy_near_300_K_eV": 0.02}}, "hole_capture": {"reaction": "Tc_Al(-1) + h⁺ → Tc_Al(0)", "centre": "attractive", "energy_released_eV": {"HSE06": 5.46, "DD-r²SCAN": 6.55, "HISS": 6.08, "r²SCAN": 4.78}, "barrier_rests_on_an_extended_curve_in": "HSE06, DD-r²SCAN, HISS and r²SCAN", "barrier_on_the_curves_eV": {"HSE06": "over 2.5", "DD-r²SCAN": "over 2.5", "HISS": "over 2.5", "r²SCAN": "over 2.5"}, "Marcus's_barrier_eV": {"HSE06": "over 2.5", "DD-r²SCAN": "over 2.5", "HISS": "over 2.5", "r²SCAN": "over 2.5"}, "emitted_light_eV": {"HSE06": 4.38, "DD-r²SCAN": 5.42, "HISS": 4.94, "r²SCAN": 3.74}, "its_width_at_0_K_eV": {"HSE06": 0.72, "DD-r²SCAN": 0.74, "HISS": 0.74, "r²SCAN": 0.71}, "absorbed_light_that_frees_the_carrier_eV": {"HSE06": 6.53, "DD-r²SCAN": 7.69, "HISS": 7.21, "r²SCAN": 5.83}, "doubts_on_the_cross_section": "In HSE06 the capture releases over three times its relaxation energy, where one vibration gives far too little, and other routes usually take over. An attractive centre often captures much faster through its hydrogen-like states.", "direct_multiphonon_cross_section_at_300_K_cm²": {"HSE06": "under 1e-24", "DD-r²SCAN": "under 1e-24", "HISS": "under 1e-24", "r²SCAN": "under 1e-24"}, "in_HSE06": {"coupling_eV_per_u½Å": 0.008, "coupling_taken_at": "Tc_Al(0)", "Sommerfeld_factor_at_300_K": 15.0}}, "agreement_between_methods": {"the_level_lies": {"in the gap's upper half": "HSE06, DD-r²SCAN, HISS and r²SCAN"}, "the_lower_barrier_on_the_curves_is": {"the electron's": "HSE06, DD-r²SCAN, HISS and r²SCAN"}, "the_electron's_capture_is": {"inverted": "HSE06, DD-r²SCAN, HISS and r²SCAN"}, "the_hole's_capture_is": {"inverted": "HSE06, DD-r²SCAN, HISS and r²SCAN"}, "range_of_λ_among_the_hybrids_as_percent_of_its_mean": 5}, "atoms_in_HSE06": {"orbital_that_takes_the_carrier": "By Löwdin's projections at x = 0.5 and one k-point, which can make like atoms differ, it has 87% on Tc1 (mostly d), and 0% on the half of the atoms that is furthest from the defect.", "bonds_and_near_distances_that_change_most_Å_from_0_to_-1": ["O1–Tc1 1.987 → 2.074", "O3–Tc1 2.030 → 2.099", "O1–Al1 1.987 → 1.921", "O8–Al2 1.955 → 2.017", "O1–Al3 1.910 → 1.852", "Al1–O7 1.964 → 2.017"], "columns": "atom | place at x = 0, in Å from the defect's middle | move to x = 1, in Å | moments at x = 0 and 1, in μB | Bader charges likewise", "nearest_atoms": ["Tc1 | 0.00 0.00 0.00 | -0.02 -0.01 0.01 | 1.60 0.81 | 1.74 1.22", "O1 | 0.77 1.58 0.92 | 0.02 0.07 0.02 | 0.08 0.02 | -1.57 -1.64", "O2 | 0.98 -1.51 0.93 | 0.03 -0.03 0.02 | 0.04 0.02 | -1.59 -1.64", "O3 | -0.80 -1.30 -1.34 | -0.02 -0.04 -0.06 | 0.06 0.02 | -1.58 -1.63", "O4 | -1.81 -0.13 0.93 | -0.05 -0.01 0.02 | 0.04 0.02 | -1.59 -1.64", "O5 | 1.52 -0.04 -1.38 | 0.01 0.01 -0.03 | 0.03 0.02 | -1.59 -1.63", "O6 | -0.77 1.33 -1.37 | -0.01 0.01 -0.03 | 0.02 0.02 | -1.59 -1.63", "Al1 | -0.02 2.78 -0.45 | 0.00 -0.06 0.02 | 0.01 0.01 | 2.59 2.59", "Al3 | -0.01 2.76 2.21 | 0.01 0.01 -0.01 | 0.01 0.00 | 2.59 2.59", "O7 | 0.71 4.04 0.87 | 0.00 0.04 0.00 | 0.00 0.00 | -1.72 -1.72", "O8 | -3.90 -1.40 0.87 | -0.02 -0.01 0.00 | 0.00 0.00 | -1.72 -1.72"]}, "curves_in_HSE06": {"columns": "x | Q in u½Å | the cell's energy in eV above its own minimum, of Tc_Al(0) | of Tc_Al(-1). Brackets mark a point that the curve leaves out, as one charge's electrons are changing their state there or before it, and a dash one that wasn't obtained.", "points": ["-1.88 | -1.88 | 2.605 | (5.679)", "-0.92 | -0.92 | 0.605 | 2.520", "-0.45 | -0.45 | 0.143 | 1.433", "0.00 | 0.00 | 0.000 | 0.679", "0.25 | 0.25 | 0.044 | 0.380", "0.50 | 0.50 | 0.173 | 0.168", "0.75 | 0.75 | 0.387 | 0.042", "1.00 | 1.00 | 0.682 | 0.000", "1.46 | 1.46 | (1.410) | 0.138", "1.95 | 1.95 | – | 0.597", "2.46 | 2.46 | – | 1.397", "2.99 | 3.00 | – | 2.597"]}, "host_crystal": {"primitive_cell_Å": ["-4.7596 0.0000 0.0000", "2.3798 -4.1219 0.0000", "-2.3798 1.3740 4.3321"], "supercell_matrix": [[-2, -3, -1], [0, 2, -1], [3, 0, -1]], "nearest_image_Å": 12.7, "means_over_directions_in_r²SCAN": {"optical_permittivity": 3.1, "static_permittivity": 10.1, "mean_longitudinal_optical_phonon_meV": 108}, "masses_of_one_band_and_valley_in_HSE06": {"electron": {"density_of_states": 0.38, "harmonic_mean": 0.38}, "hole": {"density_of_states": 2.1, "harmonic_mean": 0.9}}}, "run_times": ["HSE06 relaxation and search for lower electronic states in our DFT code, 3 runs (190 atoms): 36 to 123 s each on one H100.", "HSE06 in our DFT code: both charges' relaxations, the points of both curves, and the searches for lower electronic states (190 atoms): 339 s on one H100.", "HSE06 relaxation of the perfect supercell, and band edges in the primitive cell, in our DFT code (190 atoms): 22 s on one H200.", "HSE06 electron–phonon couplings with the band edges in our DFT code (190 atoms): 172 s on one H100.", "DD-r²SCAN in our DFT code: both charges' relaxations, the points of both curves, and the searches for lower electronic states (190 atoms): 500 s on one H100.", "DD-r²SCAN relaxation of the perfect supercell, and band edges in the primitive cell, in our DFT code (190 atoms): 14 s on one H200.", "HISS in our DFT code: both charges' relaxations, the points of both curves, and the searches for lower electronic states (190 atoms): 433 s on one H100.", "HISS relaxation of the perfect supercell, and band edges in the primitive cell, in our DFT code (190 atoms): 28 s on one H200.", "r²SCAN in our DFT code: both charges' relaxations, the points of both curves, and the searches for lower electronic states (190 atoms): 1,329 s on 32 vCPUs (AMD EPYC 9755).", "r²SCAN relaxation of the perfect supercell, and band edges in the primitive cell, in our DFT code (190 atoms): 12 s on 32 vCPUs (AMD EPYC)."]}